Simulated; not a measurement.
{"formula": "KCuPO4·H2O", "space_group": "P2_1/c", "property": "magnetic ground state among collinear orders", "method": {"name": "r²SCAN+U (U = 3 eV on Cu)", "program": "dft", "known_error": "It can choose the wrong order, or give one to a crystal that really has none, and on three antiferromagnets of divalent Cu in our tests, r²SCAN with a U made the strongest coupling 1.3 to 1.9 times the measured one. Its competing phases and elements may have used one too. Put on one zero, their energies agreed within 0.13 meV per atom in nine of ten, but about one magnetic run in fifty ended in another state."}, "notes": ["The moments are spins alone, and a site's is that within a sphere whose radius is about 0.4 of its atom's shortest bond.", "A label such as O3 counts that element's sites, in the structure's order.", "In our tests on ten oxides and oxychlorides of divalent Cu, the gap in r²SCAN with a U missed measured ones by 0.4 eV on average, and was from 1.0 too narrow to 0.4 too wide."], "caution": "Some of these results are doubtful; see the notes after them.", "structure": {"cell": {"a": 10.51, "b": 6.793, "c": 6.693, "beta": 93.4}, "sites": [["K", "4e", 0.182, 0.0766, 0.4565], ["Cu", "4e", 0.4933, 0.2045, 0.721], ["H", "4e", 0.0884, 0.6202, 0.3362], ["H", "4e", 0.1015, 0.7205, 0.6685], ["P", "4e", 0.323, 0.5316, 0.4968], ["O", "4e", 0.0481, 0.6711, 0.2115], ["O", "4e", 0.1868, 0.5299, 0.5569], ["O", "4e", 0.3367, 0.1165, 0.8244], ["O", "4e", 0.3671, 0.7417, 0.4441], ["O", "4e", 0.417, 0.0348, 0.1788]], "relaxed_in": "r²SCAN+U (U = 3 eV on Cu)", "starting_structure": "a measured one from the Crystallography Open Database"}, "values": {"magnetic_order": "antiferromagnetic", "kind_of_order_is_decided_in_this_method": true, "net_moment_μB_per_formula_unit": 0.0, "site_moments_μB": {"Cu": [0.7, -0.7], "O3": [0.05, -0.05], "O4": [0.04, -0.04]}, "list_of_orders": [{"order": "the ground state's order (spins opposed in all of the bridged Cu–Cu pairs at 3.41 Å, none of the other Cu–Cu pairs at 3.41 Å, all of the Cu–Cu pairs at 4.06 Å and none at 10.52 Å)", "energy_meV_per_magnetic_atom": -14.5}, {"order": "spins opposed in all of the bridged Cu–Cu pairs at 3.41 Å, none of the other Cu–Cu pairs at 3.41 Å, all of the Cu–Cu pairs at 4.06 Å and all at 10.52 Å", "energy_meV_per_magnetic_atom": -14.5}, {"order": "spins opposed in all of the bridged Cu–Cu pairs at 3.41 Å, all of the other Cu–Cu pairs at 3.41 Å, none of the Cu–Cu pairs at 4.06 Å and none at 10.52 Å", "energy_meV_per_magnetic_atom": -13.3}, {"order": "parallel spins", "energy_meV_per_magnetic_atom": 0}]}, "ground_state": {"method": "r²SCAN+U", "program": "dft", "energy_above_hull_meV_per_atom": 0}, "notes_on_the_results": {"notes": ["By their coarse meshes of k-points, the list's energies can be several meV off.", "Spins are parallel out to 3.40 Å, and opposed in all of the Cu–Cu pairs at 3.42 Å and in all at 4.07 Å. The spins form alternating (110) layers, 2.8 to 2.9 Å apart.", "This is the lowest state found from 16 collinear starts. The list's distances and energies, per Cu, are from rougher runs with fewer k-points, on the structure relaxed from parallel spins. With the two compared states relaxed and with the full k-points, this state lies 15.0 meV per Cu below parallel spins. The list leaves out further states, from −13.3 up.", "The electrons with a U may settle in several states, and this is the lowest that a search found in this cell."]}}